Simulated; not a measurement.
{"formula": "Pt2AuGa", "space_group": "P4/mmm", "property": "Bader charges", "method": {"name": "r²SCAN, with Bader's analysis of the density", "program": "our DFT code", "known_error": "In our tests on over 100 crystals, our DFT code's and VASP's mean charges of an element differed by 0.01 e in the median, and by about 0.3 e at most, in perchlorates, where our DFT code's match a calculation with all the electrons."}, "notes": ["A Bader charge is not an oxidation state: in a salt it's usually smaller, and in an alloy it also counts how the atoms share the space.", "Our own script averages the atoms' charges, and gives any maximum of the density on a bond between two like atoms of a non-metal or metalloid to those atoms.", "Electrons between the atoms, as in an electride, count as an atom's unless the density has a maximum there.", "The values leave out spin–orbit coupling."], "values": {"mean_charges_e": {"Pt": -0.48, "Au": -0.01, "Ga": 0.96}, "mean_basin_volumes_Å3": {"Pt": 17.5, "Au": 17.1, "Ga": 9.7}}, "structure": {"cell": {"a": 2.901, "c": 7.355}, "sites": [["Pt", "2g", 0, 0, 0.2811], ["Au", "1c", 0.5, 0.5, 0], ["Ga", "1d", 0.5, 0.5, 0.5]], "relaxed_in": "r²SCAN", "starting_structure": "a calculated one from the Alexandria database"}, "ground_state": {"method": "r²SCAN", "program": "our DFT code", "energy_above_hull_meV_per_atom": 46, "magnetic_order": "none"}, "run_times": {"this_property": ["Our DFT code, r²SCAN single point with Bader charges (4 atoms, 3,468 k-points): 25 s on 4 vCPUs (AMD EPYC)."]}}